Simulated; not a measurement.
{"formula": "Pd3Sn2As", "space_group": "Cmc2_1", "property": "orbital make-up of the electronic states", "method": {"name": "r²SCAN, with Löwdin's projections of the states", "program": "our DFT code", "known_error": "In our tests on 61 crystals, our DFT code and VASP agreed within 0.05 eV on a centre and 1 point on a share nine times in ten, but another choice of orbitals often changes a share by 10 to 60% of itself, and typically moves a centre by 0.1 eV, or by 0.3 for an early metal's d and 0.7 for a metal's p."}, "notes": ["Our DFT code projects the states on free atoms' orbitals, made orthogonal by Löwdin's method, and our own script averages over energy, so counts and shares are approximate.", "A shell's centre is the mean energy of the middle 80% of its filled states, over all its element's atoms, and its marks are the means around their 10% and 90% points. Its count includes its share of the bonds, so a formally empty shell has one too.", "Energies are from the Fermi level, and states are counted down to −12 eV, or −17 for Sn 5s, Sn 5p, As 4s and As 4p. A shell may have gaps between its marks, so its centre is a mean and needn't be a level. Weight in a distant band can pull a mark far out, and the centre too.", "Densities of states are of both spins, and are converged to about 5%, except beside narrow peaks and in dips. Those at the Fermi level are averaged over about 0.1 eV, so beside a steep edge they take in its tail.", "The rest of the states lies in shells that aren't named, such as most elements' outer s, or in no orbital, as between the atoms. Most metals' empty p shells aren't projected on, so their neighbours' counts and shares take in part of that weight.", "These states are calculated without spin–orbit coupling, which would split Sn 5p."], "structure": {"cell": {"a": 11.662, "b": 6.879, "c": 5.668}, "sites": [["Pd", "4a", 0, 0.0467, 0], ["Pd", "8b", 0.1349, 0.4597, 0.0095], ["Sn", "8b", 0.1761, 0.1655, 0.7159], ["As", "4a", 0, 0.3005, 0.3102]], "relaxed_in": "r²SCAN", "starting_structure": "a calculated one, made by putting other elements into a structure from the Materials Project or the Crystallography Open Database and relaxing it with the learned potential PET-OMat"}, "values": {"filled_shells": {"Pd 4d": {"electrons_per_atom": 9.2, "centre_eV": -3.61, "lower_mark_eV": -5.3, "upper_mark_eV": -2.0}, "Sn 5s": {"electrons_per_atom": 1.5, "centre_eV": -7.37, "lower_mark_eV": -9.3, "upper_mark_eV": -1.8}, "Sn 5p": {"electrons_per_atom": 2.4, "centre_eV": -3.39, "lower_mark_eV": -6.8, "upper_mark_eV": -0.7}, "As 4s": {"electrons_per_atom": 1.7, "centre_eV": -11.71, "lower_mark_eV": -12.6, "upper_mark_eV": -4.5}, "As 4p": {"electrons_per_atom": 3.5, "centre_eV": -4.16, "lower_mark_eV": -6.5, "upper_mark_eV": -0.8}}, "states_at_the_fermi_level_per_eV_per_atom": 0.31, "mean_states_per_eV_per_atom_in_ranges_from_the_fermi_level": {"−1.5 to 0 eV": 0.43, "−0.3 to 0 eV": 0.29, "0 to 0.3 eV": 0.34, "0 to 1.5 eV": 0.35}, "shares_at_the_fermi_level_percent": {"Sn 5p": 32, "Pd 4d": 31, "As 4p": 19, "Sn 5s": 10, "As 4s": 2, "the rest": 6}, "states_at_the_fermi_level_per_eV_per_atom_of_its_element": {"Pd 4d": 0.2, "Sn 5s": 0.09, "Sn 5p": 0.3, "As 4s": 0.034, "As 4p": 0.36}}, "ground_state": {"method": "r²SCAN", "program": "our DFT code", "energy_above_hull_meV_per_atom": 27, "magnetic_order": "none"}, "notes_on_the_results": {"notes": ["Within 1.5 eV of the Fermi level the density of states, per eV and atom and averaged over about 0.1 eV, is highest (0.54) at −0.80 eV. Within 1.5 eV of the Fermi level it is lowest (0.28) at −0.15 eV."]}, "run_times": {"this_property": ["Our DFT code, r²SCAN single point with density of states (12 atoms, 6×6×6 k-mesh, 1,452-point k-mesh for the density of states): 75 s on 16 vCPUs (AMD EPYC)."]}}